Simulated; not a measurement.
{"formula": "Ba2LaCu3O6", "space_group": "P4/mmm", "property": "magnetic ground state among collinear orders", "method": {"name": "r²SCAN", "program": "dft", "known_error": "On oxides and halides that come out as metals without a U in our tests, it told rightly whether a magnet has a net moment or is an antiferromagnet in 25 of 44, and gave moments to 32 of 38 that have no magnetic order. Its competing phases and elements may have used one too. Put on one zero, their energies agreed within 0.13 meV per atom in nine of ten, but about one magnetic run in fifty ended in another state."}, "notes": ["The moments are spins alone, and a site's is that within a sphere whose radius is about 0.4 of its atom's shortest bond.", "A label such as Cu2 counts that element's sites, in the structure's order.", "Without a U, r²SCAN can turn an insulating oxide or halide with moments into a metal.", "r²SCAN can give a metal moments that are too large, or that the real one lacks, and can choose the wrong order."], "caution": "Some of these results are doubtful; see the notes after them.", "values": {"magnetic_order": "antiferromagnetic", "kind_of_order_is_decided_in_this_method": true, "net_moment_μB_per_formula_unit": 0.0, "site_moments_μB": {"Cu2": [0.5, -0.5]}, "list_of_orders": [{"order": "the ground state's order (spins opposed in all of the Cu2–Cu2 pairs at 3.55 Å, all at 3.90 Å and all at 8.46 Å)", "energy_meV_per_magnetic_atom": -55}, {"order": "spins opposed in all of the Cu2–Cu2 pairs at 3.55 Å, all at 3.90 Å and none at 8.46 Å", "energy_meV_per_magnetic_atom": -55}, {"order": "spins opposed in none of the Cu2–Cu2 pairs at 3.55 Å, all at 3.90 Å and all at 8.46 Å", "energy_meV_per_magnetic_atom": -53}, {"order": "spins opposed in none of the Cu2–Cu2 pairs at 3.55 Å, all at 3.90 Å and none at 8.46 Å", "energy_meV_per_magnetic_atom": -53}, {"order": "parallel spins (0.1 μB on Cu)", "energy_meV_per_magnetic_atom": 0}]}, "structure": {"cell": {"a": 3.908, "c": 11.96}, "sites": [["Ba", "2g", 0, 0, 0.3105], ["La", "1a", 0, 0, 0], ["Cu", "1d", 0.5, 0.5, 0.5], ["Cu", "2h", 0.5, 0.5, 0.1491], ["O", "2h", 0.5, 0.5, 0.3499], ["O", "4i", 0, 0.5, 0.1329]], "relaxed_in": "r²SCAN", "starting_structure": "a calculated one from the Materials Project"}, "ground_state": {"method": "r²SCAN", "program": "dft", "energy_above_hull_meV_per_atom": 0}, "notes_on_the_results": {"notes": ["By their coarse meshes of k-points, the list's energies can be several meV off.", "Spins are opposed in all of the Cu2–Cu2 pairs at 3.57 Å and in all at 3.91 Å. The spins form (112) layers 1.0 to 1.5 Å apart, two up and two down. The pairs that O bridges at over 140° are Cu–O–Cu at 3.91 Å (169°), all opposed.", "This is the lowest state found from 12 collinear starts. The list's distances and energies, per magnetic atom, are from rougher runs with fewer k-points, on the structure relaxed from parallel spins. With the two compared states relaxed and with the full k-points, this state lies 59 meV per magnetic atom below the state without moments. The atoms that count as magnetic here are 2/3 of the Cu."]}}